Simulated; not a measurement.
{"material": "amorphous SiO₂/largely crystalline HfO₂ with an oxide layer of 75% Pr and 25% Sr", "family": "dipole layers between amorphous silica and largely crystalline hafnia", "design": {"dopant": "Sr", "codopant": "Pr", "share": 75}, "added_cations_1e14_per_cm2": {"Pr": 5.44, "Sr": 1.81}, "method": "Learned potentials made this structure. NEP89 quenched the two films, and PET-MAD relaxed them, and then, with every mass set to 25 u, melted the middle of the stack at 5000 K, held it at 3200 K for 4.5 ps, cooled it to 1400 K in 9 ps and then to 100 K, and relaxed it. r²SCAN in our DFT code at 500 eV (PAW, Γ point, dipole correction) then relaxed it for up to 12 steps, towards 0.12 eV/Å. Atoms tagged 0 stayed where the potentials put them, and those tagged 2 moved as one body. The undoped stacks' and crystalline oxides' values were calculated beforehand in our DFT code, with the same PAW files. A threshold shift is the vacuum step of a blank, which is the same stack with a layer of HfO₂, less this stack's. The learned potential is poor for open 4f shells, so it melted La in place of Pr, and only the DFT relaxation tells the two apart. There Pr is trivalent, with its 4f electrons held in the core, so their levels are left out of the gap.", "check_against_measurements": "This method missed its check: for six elements, differences between mean shifts were 0.32 V off, where 0.25 was allowed and predicting no change gives 0.44. That supports a large change's direction, and not its size. The other quantities are unchecked. No measured shift was compared for Pr. Measured with Sr alone, in other stacks: the most negative of five caps of unknown dose (Kirsch et al., Applied Physics Letters, 2008), whose shifts were 0.25 to 0.6 V in size (Sivasubramani et al., VLSI Symposium 2007).", "limits": "There is no silicon channel, gate metal or fixed charge, and the layer was put at the interface by hand. The potentials have no explicit long-range electrostatics. PET-MAD's energies favour large dipoles more than r²SCAN's do, so it probably exaggerates differences between layers. The slab's free faces can set its gap. The melt's height is fixed by an assumed volume for each oxide, which the added thickness mostly repeats.", "note": "This is one small glass. Its step scatters from glass to glass by 0.6 to 1.2 V, depending on the layer, so only the mean of many is a prediction. A state's shares are as our DFT code divides it among the atoms, and another division would give other shares.", "caution": "Some of these results are doubtful; see the notes after them.", "zero_of_the_shifts": "The blank only adds HfO₂ to HfO₂, which should shift nothing, yet its vacuum step lies 0.26 ± 0.05 V from that of the stack with no layer, for an unknown cause. So the zero of these shifts is unsure by about that much, and those from the blank were mostly more negative than the measured ones.", "threshold_shift_of_all_cells_V": {"mean": -0.801, "standard_error": 0.067, "cells": 128, "mean_from_the_stack_with_no_layer": -0.536}, "r2SCAN": {"vacuum_step_hafnia_less_silica_eV": -0.366, "slab_gap_eV": 3.823, "highest_filled_state_shares": {"O": 0.95, "Si": 0.03, "Hf": 0.0, "Sr": 0.01, "Pr": 0.01}, "lowest_empty_state_shares": {"O": 0.67, "Si": 0.28, "Hf": 0.0, "Sr": 0.02, "Pr": 0.02}, "threshold_shift_V": -1.637, "largest_force_left_eV_per_angstrom": 0.084, "dopants": {"Pr": {"effective_coordination_number": 6.21, "oxygen_bond_angstrom": 2.45, "share_of_its_oxygens_on_Si": 0.67, "share_of_its_oxygens_on_Hf": 0.55}, "Sr": {"effective_coordination_number": 5.4, "oxygen_bond_angstrom": 2.532, "share_of_its_oxygens_on_Si": 1.0, "share_of_its_oxygens_on_Hf": 0.08}}, "Si_O_Si_bridges": 37, "oxygens_on_one_Si": 23, "O_O_bonds": 0}, "structure_from_the_learned_potentials": {"cell_angstrom": [10.5, 10.5, 30.0], "elements": "O O Si O Si Si Si O O O O Si O O O O O O O Si O Si O Si O Si Si O O Si O Si O O O O O Si O O Si O Si Si O O Si O O O O Si Si O O O Si O Si O O O O O O O O Si O Si Si O Hf O O Hf O Hf O O Hf O Hf O O O O O Hf Hf O O Hf O O O O Hf O O Hf O O O O O O O Hf Hf O O O O Hf O Hf O Hf Hf O O Hf Hf Hf O O Hf O O Hf O Hf O O O O Hf O Hf O O O O Sr O O O O O O O O O Pr Sr Pr Pr Pr Pr O O Pr", "tags": "0111000110110110100101010110110110111100010001011111101100011000100111012211111112222121122112112121121111221221212222211222112122222111221121211111111111111111111", "positions_angstrom": [[1.367, 3.552, 9.196], [2.062, 3.89, 11.711], [6.746, 5.145, 9.744], [5.594, 9.468, 11.019], [2.68, 0.043, 7.401], [1.785, 3.06, 7.699], [7.221, 2.867, 6.084], [5.071, 7.661, 12.861], [9.67, 8.307, 11.568], [1.906, 1.447, 7.632], [7.269, 7.69, 11.628], [5.631, 7.724, 11.351], [5.672, 4.278, 8.788], [2.937, 5.88, 13.248], [10.028, 4.178, 11.032], [3.459, 10.0, 8.747], [2.497, 1.35, 13.147], [0.466, 3.497, 6.774], [2.461, 7.602, 8.726], [1.094, 0.4, 19.05], [6.526, 1.433, 5.683], [1.695, 6.953, 13.161], [8.234, 2.994, 7.437], [6.849, 10.431, 10.59], [9.153, 5.465, 6.707], [8.304, 8.735, 12.27], [6.399, 1.733, 14.144], [6.089, 9.77, 6.917], [6.41, 1.483, 10.552], [8.944, 8.356, 15.38], [8.081, 5.749, 9.025], [0.596, 8.796, 11.111], [2.486, 9.949, 19.238], [5.876, 3.805, 6.297], [7.021, 2.652, 12.894], [8.003, 10.237, 11.706], [5.736, 6.219, 10.484], [0.841, 3.376, 10.774], [10.291, 7.312, 8.02], [7.688, 7.738, 7.495], [4.943, 3.433, 7.608], [7.6, 1.501, 15.179], [8.811, 6.591, 7.828], [9.366, 3.856, 6.554], [3.839, 0.305, 6.253], [3.894, 7.899, 10.769], [5.399, 0.698, 6.649], [0.738, 1.763, 11.05], [0.898, 6.24, 16.595], [8.424, 8.667, 13.86], [1.219, 9.98, 12.019], [6.015, 5.298, 16.201], [6.279, 2.848, 11.448], [5.242, 8.067, 8.707], [7.213, 4.036, 10.817], [5.234, 2.574, 14.91], [3.756, 8.474, 9.278], [8.5, 3.417, 5.165], [6.584, 8.789, 8.084], [9.064, 6.727, 15.623], [1.47, 7.455, 11.595], [1.533, 9.385, 7.104], [3.312, 3.668, 7.398], [7.314, 9.8, 9.133], [4.92, 4.581, 17.188], [0.505, 9.265, 9.497], [5.182, 1.82, 7.84], [10.454, 5.779, 15.394], [4.782, 3.382, 11.65], [1.012, 1.079, 12.497], [1.046, 8.33, 8.283], [0.374, 6.33, 13.847], [8.334, 9.683, 23.301], [4.836, 0.619, 24.828], [5.297, 6.727, 19.996], [3.146, 3.224, 20.52], [1.249, 9.442, 21.27], [4.304, 6.28, 18.274], [6.744, 9.273, 19.056], [4.8, 8.885, 15.167], [10.064, 3.116, 20.68], [10.082, 5.551, 23.019], [1.33, 4.432, 23.305], [3.084, 0.295, 23.016], [3.082, 5.543, 23.01], [7.404, 4.524, 16.3], [10.084, 0.3, 23.008], [7.048, 3.973, 18.979], [4.163, 7.04, 14.589], [6.584, 7.019, 24.401], [1.332, 0.617, 24.829], [2.359, 8.149, 14.07], [4.68, 0.012, 19.175], [1.33, 3.059, 24.779], [3.464, 6.791, 16.433], [10.331, 9.139, 15.665], [4.829, 3.061, 24.783], [5.88, 8.965, 16.824], [3.082, 3.017, 22.823], [10.186, 4.395, 19.111], [6.791, 3.064, 20.671], [8.331, 5.871, 24.835], [1.071, 0.589, 17.446], [1.335, 4.203, 21.149], [4.426, 8.585, 18.177], [6.305, 1.267, 19.742], [10.083, 8.274, 22.822], [6.583, 8.272, 22.818], [6.604, 8.03, 20.678], [10.084, 7.021, 24.407], [4.833, 5.87, 24.824], [4.687, 9.374, 21.021], [10.084, 3.024, 22.821], [8.396, 4.236, 21.254], [3.084, 7.016, 24.398], [3.083, 8.268, 22.814], [10.085, 1.767, 24.403], [6.585, 0.3, 23.011], [6.584, 1.765, 24.406], [1.208, 5.711, 19.526], [1.031, 1.756, 19.977], [8.334, 0.618, 24.829], [1.333, 9.682, 23.3], [3.084, 1.766, 24.407], [10.023, 8.235, 20.643], [4.913, 3.888, 21.149], [8.333, 8.313, 24.774], [2.788, 8.364, 20.688], [4.832, 8.311, 24.772], [8.335, 3.059, 24.776], [4.833, 4.428, 23.304], [6.584, 5.547, 23.013], [8.334, 4.434, 23.306], [10.192, 9.977, 19.352], [8.581, 1.77, 20.681], [8.326, 9.459, 21.177], [1.336, 8.311, 24.773], [4.835, 9.682, 23.3], [6.152, 6.76, 17.038], [8.171, 0.266, 19.431], [1.335, 5.87, 24.83], [7.844, 8.955, 16.387], [6.578, 3.021, 22.825], [10.4, 7.221, 18.893], [9.081, 3.971, 13.108], [10.38, 1.435, 13.564], [3.776, 1.777, 19.421], [8.272, 7.029, 20.35], [5.704, 0.509, 13.389], [5.345, 0.345, 17.292], [2.566, 7.198, 18.989], [5.421, 5.48, 14.705], [8.474, 1.28, 17.79], [3.015, 4.73, 19.176], [3.902, 9.896, 12.973], [3.336, 5.356, 10.44], [8.444, 5.741, 18.248], [9.837, 1.079, 15.87], [1.743, 8.377, 16.98], [6.401, 2.474, 17.197], [1.22, 6.939, 21.098], [10.186, 4.222, 15.247], [3.482, 3.485, 13.573]]}, "structure_after_r2SCAN": {"cell_angstrom": [10.5, 10.5, 30.0], "elements": "O O Si O Si Si Si O O O O Si O O O O O O O Si O Si O Si O Si Si O O Si O Si O O O O O Si O O Si O Si Si O O Si O O O O Si Si O O O Si O Si O O O O O O O O Si O Si Si O Hf O O Hf O Hf O O Hf O Hf O O O O O Hf Hf O O Hf O O O O Hf O O Hf O O O O O O O Hf Hf O O O O Hf O Hf O Hf Hf O O Hf Hf Hf O O Hf O O Hf O Hf O O O O Hf O Hf O O O O Sr O O O O O O O O O Pr Sr Pr Pr Pr Pr O O Pr", "tags": "0111000110110110100101010110110110111100010001011111101100011000100111012211111112222121122112112121121111221221212222211222112122222111221121211111111111111111111", "positions_angstrom": [[1.367, 3.552, 9.196], [1.936, 3.864, 11.738], [6.736, 5.145, 9.742], [5.549, 9.461, 10.985], [2.68, 0.043, 7.401], [1.785, 3.06, 7.699], [7.221, 2.867, 6.084], [5.099, 7.589, 12.831], [9.668, 8.358, 11.603], [1.906, 1.447, 7.632], [7.265, 7.712, 11.497], [5.617, 7.709, 11.312], [5.672, 4.278, 8.788], [2.888, 5.829, 13.139], [9.902, 3.932, 10.972], [3.459, 10.0, 8.747], [2.541, 1.295, 13.129], [0.466, 3.497, 6.774], [2.461, 7.602, 8.726], [0.898, 0.259, 18.935], [6.526, 1.433, 5.683], [1.617, 6.869, 13.111], [8.234, 2.994, 7.437], [6.812, 10.431, 10.583], [9.153, 5.465, 6.707], [8.258, 8.732, 12.239], [6.328, 1.625, 14.07], [6.089, 9.77, 6.917], [6.36, 1.479, 10.5], [8.83, 8.218, 15.336], [8.081, 5.749, 9.025], [0.599, 8.76, 11.097], [2.272, 9.776, 19.092], [5.876, 3.805, 6.297], [6.885, 2.617, 12.852], [7.966, 10.247, 11.703], [5.705, 6.212, 10.451], [0.798, 3.276, 10.749], [10.291, 7.312, 8.02], [7.688, 7.738, 7.495], [4.943, 3.433, 7.608], [7.566, 1.47, 15.079], [8.811, 6.591, 7.828], [9.366, 3.856, 6.554], [3.839, 0.305, 6.253], [3.865, 7.896, 10.772], [5.399, 0.698, 6.649], [0.844, 1.65, 10.982], [0.793, 6.064, 16.618], [8.289, 8.541, 13.824], [1.311, 9.899, 12.002], [5.848, 5.122, 16.06], [6.203, 2.845, 11.392], [5.242, 8.067, 8.707], [7.166, 4.03, 10.816], [5.134, 2.398, 14.854], [3.756, 8.474, 9.278], [8.5, 3.417, 5.165], [6.584, 8.789, 8.084], [8.989, 6.595, 15.587], [1.393, 7.356, 11.538], [1.533, 9.385, 7.104], [3.312, 3.668, 7.398], [7.314, 9.8, 9.133], [4.773, 4.403, 17.062], [0.505, 9.265, 9.497], [5.182, 1.82, 7.84], [10.382, 5.639, 15.375], [4.698, 3.369, 11.563], [1.078, 1.002, 12.453], [1.046, 8.33, 8.283], [0.343, 6.219, 13.85], [8.11, 9.531, 23.146], [4.612, 0.467, 24.673], [5.099, 6.594, 19.821], [2.916, 3.093, 20.382], [1.035, 9.298, 21.118], [4.101, 6.095, 18.128], [6.518, 9.155, 18.912], [4.641, 8.808, 15.086], [9.842, 2.993, 20.526], [9.857, 5.399, 22.865], [1.105, 4.28, 23.15], [2.86, 0.143, 22.862], [2.858, 5.391, 22.855], [7.259, 4.397, 16.136], [9.86, 0.148, 22.854], [6.864, 3.856, 18.837], [4.089, 6.945, 14.498], [6.359, 6.867, 24.247], [1.107, 0.465, 24.675], [2.285, 8.067, 14.009], [4.476, -0.113, 19.033], [1.105, 2.907, 24.624], [3.31, 6.643, 16.293], [10.212, 9.019, 15.587], [4.604, 2.909, 24.628], [5.736, 8.86, 16.737], [2.857, 2.865, 22.668], [9.955, 4.254, 18.936], [6.572, 2.947, 20.515], [8.106, 5.719, 24.681], [0.941, 0.467, 17.335], [1.104, 4.083, 20.981], [4.215, 8.471, 18.002], [6.108, 1.166, 19.547], [9.858, 8.122, 22.668], [6.358, 8.12, 22.664], [6.388, 7.899, 20.53], [9.859, 6.869, 24.252], [4.608, 5.718, 24.67], [4.479, 9.231, 20.868], [9.86, 2.872, 22.667], [8.18, 4.102, 21.105], [2.859, 6.864, 24.243], [2.858, 8.116, 22.659], [9.86, 1.615, 24.248], [6.36, 0.148, 22.856], [6.359, 1.613, 24.252], [0.988, 5.572, 19.31], [0.814, 1.616, 19.851], [8.11, 0.466, 24.674], [1.108, 9.53, 23.146], [2.859, 1.614, 24.252], [9.813, 8.092, 20.482], [4.687, 3.757, 20.993], [8.108, 8.161, 24.62], [2.571, 8.208, 20.543], [4.608, 8.159, 24.617], [8.11, 2.907, 24.622], [4.608, 4.276, 23.149], [6.359, 5.395, 22.858], [8.109, 4.282, 23.152], [9.994, 9.852, 19.214], [8.358, 1.641, 20.545], [8.108, 9.315, 21.02], [1.111, 8.159, 24.618], [4.61, 9.53, 23.146], [5.958, 6.613, 16.841], [7.974, 0.14, 19.303], [1.111, 5.718, 24.676], [7.722, 8.788, 16.351], [6.354, 2.869, 22.671], [10.183, 7.109, 18.74], [9.084, 3.63, 13.112], [10.407, 1.342, 13.488], [3.542, 1.614, 19.341], [8.04, 6.9, 20.165], [5.756, 0.348, 13.329], [5.18, 0.236, 17.159], [2.388, 7.048, 18.842], [5.194, 5.261, 14.578], [8.348, 1.151, 17.679], [2.801, 4.57, 19.005], [3.88, 9.795, 12.957], [3.26, 5.343, 10.486], [8.252, 5.633, 18.079], [9.755, 0.912, 15.788], [1.658, 8.27, 16.889], [6.305, 2.326, 17.081], [1.004, 6.79, 20.913], [10.115, 4.086, 15.222], [3.472, 3.456, 13.535]]}, "notes_on_the_results": {"known_limit": "Where our DFT code holds a lanthanide's 4f shell in the core, it uses pslibrary's PAW files with an added f projector. That projector was set by agreement with VASP, so a repeat in VASP isn't wholly independent. "}, "run_times": ["melt and quench of 2 cells with the learned potential PET-MAD, 64 runs (163 atoms): 2,326 to 5,967 s each on 4 vCPUs (AMD EPYC, Intel Xeon).", "r²SCAN relaxation in our DFT code, 128 runs (163 atoms): 181 to 1,067 s each on 16 vCPUs (AMD EPYC, Intel Xeon).", "HSE06 single point in our DFT code, 4 runs (163 atoms): 485 to 1,467 s each on 16 vCPUs (AMD EPYC, Intel Xeon)."]}